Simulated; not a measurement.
{"formula": "Nd2W3O12", "space_group": "C2/c", "property": "Bader charges", "method": {"name": "r²SCAN, with Bader's analysis of the density", "program": "our DFT code", "known_error": "In our tests on ten compounds of lanthanides with 4f in the core, our DFT code's charge on the lanthanide was 0.03 to 0.08 e higher than VASP's, and no other element's differed by more."}, "notes": ["Sites are numbered by element in the order of the structure's list, and are given only where an element's atoms differ by 0.05 e or more.", "A Bader charge is not an oxidation state: in a salt it's usually smaller, and in an alloy it also counts how the atoms share the space.", "Our own script averages the atoms' charges, and gives any maximum of the density on a bond between two like atoms of a non-metal or metalloid to those atoms.", "The values leave out spin–orbit coupling.", "The remaining notes are on the crystal's structure and ground state.", "Nd is calculated as trivalent, with its 4f electrons held in the core, so their moment and levels are left out. Its PAW file is pslibrary's, regenerated with an added f projector that was set by agreement with VASP.", "The gap in r²SCAN is usually too narrow, but the 4f levels that are left out, above all Pr's and Tb's, can really lie inside a wide gap, and make the real one narrower still.", "The ground state's values with spin–orbit coupling are our DFT code's without it, plus the changes that VASP finds in r²SCAN, since our DFT code can't add it with our PAW files that hold 4f electrons in the core."], "structure": {"cell": {"a": 7.797, "b": 11.645, "c": 11.599, "beta": 109.7}, "sites": [["Nd", "8f", 0.1795, 0.1265, 0.0943], ["W", "4e", 0, 0.8822, 0.25], ["W", "8f", 0.1555, 0.3556, 0.5489], ["O", "8f", 0.0122, 0.0406, 0.888], ["O", "8f", 0.0696, 0.2993, 0.9605], ["O", "8f", 0.1155, 0.2129, 0.4245], ["O", "8f", 0.1383, 0.4641, 0.4414], ["O", "8f", 0.1935, 0.2058, 0.7807], ["O", "8f", 0.2221, 0.4261, 0.6938]], "relaxed_in": "r²SCAN", "starting_structure": "a measured one from the Crystallography Open Database"}, "values": {"mean_charges_e": {"Nd": 2.35, "W": 3.02, "O": -1.15}, "charges_of_unlike_sites_e": {"W1": 2.99, "W2": 3.04, "O1": -1.2, "O2": -1.22, "O3": -1.21, "O4": -1.05, "O5": -1.09, "O6": -1.12}, "mean_basin_volumes_Å3": {"Nd": 16.2, "W": 10.1, "O": 15.1}}, "ground_state": {"method": "r²SCAN", "program": "our DFT code", "energy_above_hull_meV_per_atom": 0, "magnetic_order_without_4f_moments": "none"}, "run_times": {"this_property": ["Our DFT code, r²SCAN single point with Bader charges (34 atoms, 96 k-points): 30 s on 16 vCPUs (AMD EPYC)."]}}